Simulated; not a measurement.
{"material": "amorphous Sn₆₆Zn₃₄ oxide", "family": "amorphous oxide semiconductors", "design": {"base": "Sn", "second": "Zn", "second_percent": 34, "third": null, "third_percent": 0, "fourth": null, "fourth_percent": 0}, "nominal_atomic_percent": {"O": 62.41, "Sn": 24.81, "Zn": 12.78}, "method": "The learned potential PET-MAD-S 1.6 cooled 6 melts of about 101 atoms (starting temperature 3400 to 3700 K) at 74 to 82 K/ps, with its pressure corrected to DFT's, to 45% of their starting temperature, and then to 300 K in a few ps. r²SCAN+rVV10 then relaxed each glass's atoms and volume at 0 K. Springs kept the hot anions from pairing. So fast a quench leaves more disorder than a real glass has, and the composition may really crystallise or unmix. VASP then calculated the cells in r²SCAN+rVV10 at one k-point, without spin. A cell counts as relaxed if no force is over 0.15 eV/Å. A learned potential proposes how the ions follow a strain or a field, and directions in which it slides are pinned. That can leave one cell's modulus a fifth too high. The moduli are Voigt's averages, an upper bound. Neighbours are counted within 1.32 times the cation's usual distance to its three nearest anions, and their means are over the cations. The mean bond length averages each kind of bond's median. The formation energy is from the elements' crystals and molecules, whose runs had their own cutoff and k-meshes, with no correction. The electrons' responses are plain r²SCAN's. ε∞ is from our DFT code, by perturbation theory on a 3×3×3 mesh, with the cells as VASP had relaxed them. The ions' part of κ is VASP's, with Born charges from a finite field at one k-point. The spectrum is VASP's, of independent electrons on a 3×3×3 mesh, with the empty bands raised by HSE06's shift. Tauc's line is fitted where α is 30,000 to 200,000 per cm, and no gap is given where it ends well below the cells' lowest transitions. The index is at 633 nm, from our DFT code's ε∞, with that spectrum's dispersion.", "check_against_measurements": {"summary": "Against measurements on dense films and bulk glasses of oxides and oxynitrides, this method's mean error, and its root-mean-square error in a change, were: density 1% low and 5% (45 cases); Young's modulus 18% low and 21% (29 cases); index 1% high and 3% (34 cases); dielectric constant κ 3% low and 37% (76 cases); Tauc gap 13% low and 23% (31 cases, and 1 with no value). Over amorphous materials of all sorts, they were 1% high and 2% for 50 bond lengths, and 1% high and 13% for 53 coordination numbers. No formation energy or thermal conductivity was compared. Those cases had ε∞ from VASP's finite field at one k-point, so the index and κ with our DFT code's ε∞ haven't been compared with measurements.", "properties": {"density": {"bar": "met", "least_change_taken_as_resolved": "12%"}, "Young's modulus": {"bar": "missed, with an error in a change of 21% (23% among films), against a bar of 11% and 64% for predicting no change", "least_change_taken_as_resolved": "26%"}, "refractive index": {"bar": "missed, with an error in a change of 4.1% among films, against a bar of 3.5% and 19% for predicting no change", "least_change_taken_as_resolved": "7%"}, "dielectric constant κ": {"bar": "missed, with an error in a change of 37% (45% among films), against a bar of 15% and 90% for predicting no change", "least_change_taken_as_resolved": "57%"}, "mean bond length": {"bar": "missed, with an error in a change of 2.7% among films, against a bar of 2% and 22% for predicting no change", "least_change_taken_as_resolved": "4%"}, "mean coordination number": {"bar": "missed, with an error in a change of 13% (15% among films), against a bar of 10% and 69% for predicting no change", "least_change_taken_as_resolved": "17%"}}}, "density_g_per_cm3": {"mean": 6.337, "standard_error": 0.04, "cells": 6}, "youngs_modulus_gpa": {"mean": 127.621, "standard_error": 2.056, "cells": 6}, "refractive_index": {"mean": 2.133, "standard_error": 0.008, "cells": 4}, "static_dielectric_constant": {"mean": 14.94, "standard_error": 0.759, "cells": 4}, "tauc_gap_ev": {"mean": 2.18, "standard_error": 0.089, "cells": 4}, "mean_coordination": {"mean": 5.405, "standard_error": 0.047, "cells": 6}, "mean_bond_length_angstrom": {"mean": 2.05, "standard_error": 0.002, "cells": 6}, "formation_energy_ev_per_atom": {"mean": -1.712, "standard_error": 0.004, "cells": 6}, "reuss_lower_bound_on_youngs_modulus_gpa": 119.71, "neighbours": {"O": {"Sn": {"number": 2.305, "median_distance_angstrom": 2.064}, "Zn": {"number": 0.95, "median_distance_angstrom": 2.017}}, "Sn": {"O": {"number": 5.793, "median_distance_angstrom": 2.064}}, "Zn": {"O": {"number": 4.649, "median_distance_angstrom": 2.017}}}, "spectrum": {"note": "Near and below the gap it includes the defect states that so fast a quench leaves.", "photon_energy_ev": [1.2, 1.7, 2.2, 2.7, 3.2, 3.7, 4.2, 4.7, 5.2], "epsilon_2": [0.0, 0.002, 0.029, 0.145, 0.367, 0.741, 0.998, 1.292, 1.479]}, "notes_on_the_results": {"remarks": ["HSE06's highest filled and lowest empty levels at Γ, which may be a defect's, lie 2.21, 2.24, 2.03, 1.79 eV apart in the cells. It puts the six levels on each side of the gap 1.18 eV further apart, on average, than r²SCAN does.", "Tauc's line is fitted to the cells' mean r²SCAN spectrum of independent electrons, raised by that much, where α is 30,000 to 200,000 cm⁻¹. α first reaches 10,000 cm⁻¹ at 2.75 eV and 100,000 cm⁻¹ at 4.30 eV.", "The cells' own indices are 2.124, 2.155, 2.117, 2.136, and those cells' mean density is 6.387 g/cm³."]}, "run_times": ["melt and quench on the learned potential PET-MAD-S 1.6 (101 atoms): 5,783 s on 16 vCPUs (AMD EPYC).", "r²SCAN response to a field in our DFT code, 4 runs (101 atoms): 28 to 29 s each on one H100."]}